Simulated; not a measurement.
{"property": "binding energies and charge levels of a defect pair", "host": "quartz-type GeO₂", "formula": "GeO2", "space_group": "P3_121", "defect": "N on a site of O next to Si on a site of Ge", "symbol": "N_O–Si_Ge", "method": "The defects' values and the gaps are calculated by DFT, and not measured. The main ones are the hybrid HSE06's, with PBE0's and r²SCAN's beside them where those were obtained. The program is the DFT code, a plane-wave PAW code, at 420 eV, with one mean-value k-point in each supercell. In every functional the cell is held at r²SCAN's lattice, and the host's sites and the distances between them are r²SCAN's. At each charge r²SCAN relaxed many starts in the small cell (sites, bonds made or broken, spins and random moves), and the best of those in the main cell. HSE06 then relaxed the best few at the charges that might be stable, with further starts where a carrier might settle on one atom. PBE0, whose gap is wider, relaxed HSE06's lowest states again. Charged cells have Kumagai and Oba's correction (Phys. Rev. B 89, 195205), by our own code, with the static permittivity. Band edges are the perfect crystal's in the same functional, a hybrid's from a coarse mesh plus r²SCAN's change to a fine one, and they aren't shifted to the measured gap. As a check of the size, r²SCAN's lowest structures were relaxed again in the large cell. There is no spin–orbit coupling, dispersion term or vibrational energy. Each run's spin is collinear and fixed. Open shells with no net spin were tried only on dangling bonds in a covalent crystal, or where some moments had turned over by themselves. Holes on separate anions were mostly tried only with parallel spins, so their net spin is undecided.", "known_error": "Against 60 measured levels of pairs, most of them in Si and none a deep one in an oxide, this method's HSE06 missed by 0.09 eV on average and by at most 0.42, so close levels or spins may be in the wrong order, and 14 of the 60 came out metastable or at or beyond a band's edge. Against 18 measured binding energies HSE06 missed by 0.21 eV on average and by at most 0.74, nearly always binding too strongly. Other functionals' values weren't checked against measurements. Levels in wide-gap oxides and nitrides are probably less sure, since they move with the share of exact exchange. The large cell moved about 95% of r²SCAN's levels and bindings by 0.09 eV or less, though it tends to move a layered host's further. Searching 61 defects again, with three times the random moves, found a lower state in HSE06 for 5 of them, by 0.2 to 0.5 eV, and at 7 of 183 stable charges.", "definitions": "The two parts are nearest neighbours of their kinds of site, and an interstitial lies beside its partner or on an atom beside it. A binding energy is the separate parts' energy less the pair's, so it's positive where they attract. At a fixed charge the parts share it in the cheapest way that their counted states allow, which may leave a hole (h⁺) or an electron (e⁻) to the crystal. At a given Fermi level each has its own stable charge, and electrons come and go at that level. A neutral defect is the lowest of its neutral state and its charged ones with their carriers given to the crystal, at the band's edge or self-trapped. Each charge has the lowest sites, shape and spin that were found for it, so a level may join states on unlike sites. Levels are thermodynamic. Stable charges, structures and unlabelled values are HSE06's. A level at or just beyond an edge is of a localised state, and may lie inside the real gap, above all where HSE06's is too narrow. Another functional's values are for the same charges, from its own valence band, and may lie outside its own gap. They're left out where no such state was obtained in it, or its lowest isn't counted. A state isn't counted if a carrier has over 30% of its weight spread on the far half of the atoms, so shallow, hydrogen-like levels are missing, and such a donor or acceptor shows as charged across the gap. Nor is one in which the host breaks down at an extreme charge, by joining its anions with more holes than the parts bring or by further atoms leaving their sites, though most that have a milder charge's shape do count, as do most pairs with v_O at +2. Such states weren't searched in full. A state's energy is its cell's less the perfect cell's, with its electrons exchanged at the valence band's top and no reservoir for its atoms. Its nearest atoms are in Å from its middle. An atom's moment is the spin in its share of the cell, which can be a neighbour's dangling bond's. A small v is a vacancy.", "notes_with_values_in_HSE06_unless_they_name_another_method": ["Some of these results are doubtful; see the notes after them."], "band_gap_eV": {"HSE06": 5.47, "PBE0": 6.21, "r2SCAN": 4.22}, "binding_energies": {"at_fixed_charge": [{"reaction": "N_O(+2) + Si_Ge(0) → N_O–Si_Ge(+2)", "doubt": "Undecided, since in HSE06 it would move by -0.9 eV with the rearranged states that aren't counted.", "binding_eV": {"HSE06": -0.18, "PBE0": -0.17, "r2SCAN": -0.17, "r2SCAN_in_the_large_cell": -0.18}}, {"reaction": "N_O(+1) + Si_Ge(0) → N_O–Si_Ge(+1)", "binding_eV": {"HSE06": -0.13, "PBE0": -0.13, "r2SCAN": -0.12, "r2SCAN_in_the_large_cell": -0.12}}, {"reaction": "N_O(0) + Si_Ge(0) → N_O–Si_Ge(0)", "binding_eV": {"HSE06": -0.29, "PBE0": -0.29, "r2SCAN": -0.29, "r2SCAN_in_the_large_cell": -0.29}}, {"reaction": "N_O(-1) + Si_Ge(0) → N_O–Si_Ge(-1)", "binding_eV": {"HSE06": -0.41, "PBE0": -0.41, "r2SCAN": -0.42, "r2SCAN_in_the_large_cell": -0.42}}], "by_fermi_level_in_HSE06": [{"fermi_level": "the host's own trapped hole's", "reaction": "N_O(+2) + Si_Ge(0) → N_O–Si_Ge(+2)", "doubt": "Undecided, since in HSE06 it would move by -0.4 eV with the rearranged states that aren't counted.", "binding_eV": {"HSE06": -0.18}}, {"fermi_level": "mid-gap", "reaction": "N_O(0) + Si_Ge(0) → N_O–Si_Ge(0)", "binding_eV": {"HSE06": -0.29}}, {"fermi_level": "the conduction band's bottom", "reaction": "N_O(-1) + Si_Ge(0) → N_O–Si_Ge(-1)", "binding_eV": {"HSE06": -0.41}}], "between_neutral_defects_in_HSE06": {"binding_eV": {"HSE06": -0.29}, "with_their_carriers_in_the_crystal": []}, "further_apart_in_r2SCAN": {"charge": -1, "about": "Some pairings beyond nearest neighbours, on the nearest pair's kinds of site, each relaxed once at its spin, with no search. A negative energy means that it's bound more strongly.", "pairings": [{"sites_apart_Å": 3.39, "energy_above_the_nearest_pair_eV": {"r2SCAN": -0.37}}, {"sites_apart_Å": 3.42, "energy_above_the_nearest_pair_eV": {"r2SCAN": -0.38}}, {"sites_apart_Å": 3.63, "energy_above_the_nearest_pair_eV": {"r2SCAN": -0.39}}, {"sites_apart_Å": 4.08, "energy_above_the_nearest_pair_eV": {"r2SCAN": -0.43}}]}}, "stable_charges_in_HSE06": [2, 1, 0, -1], "charge_transition_levels": [{"transition": "(+2/+1)", "above_valence_band_eV": {"HSE06": 1.1, "PBE0": 1.49, "r2SCAN": 0.1, "r2SCAN_in_the_large_cell": 0.14}, "below_conduction_band_in_HSE06_eV": 4.36}, {"transition": "(+1/0)", "above_valence_band_eV": {"HSE06": 1.58, "PBE0": 1.98, "r2SCAN": 0.76, "r2SCAN_in_the_large_cell": 0.75}, "below_conduction_band_in_HSE06_eV": 3.88}, {"transition": "(0/-1)", "above_valence_band_eV": {"HSE06": 3.63, "PBE0": 4.03, "r2SCAN": 2.75, "r2SCAN_in_the_large_cell": 2.76}, "below_conduction_band_in_HSE06_eV": 1.83}], "parts_alone": {"N_O": {"stable_charges_in_HSE06": [2, 1, 0, -1], "charge_transition_levels": [{"transition": "(+2/+1)", "above_valence_band_eV": {"HSE06": 1.15, "PBE0": 1.54, "r2SCAN": 0.15, "r2SCAN_in_the_large_cell": 0.19}, "below_conduction_band_in_HSE06_eV": 4.32}, {"transition": "(+1/0)", "above_valence_band_eV": {"HSE06": 1.42, "PBE0": 1.81, "r2SCAN": 0.58, "r2SCAN_in_the_large_cell": 0.58}, "below_conduction_band_in_HSE06_eV": 4.05}, {"transition": "(0/-1)", "above_valence_band_eV": {"HSE06": 3.51, "PBE0": 3.91, "r2SCAN": 2.62, "r2SCAN_in_the_large_cell": 2.63}, "below_conduction_band_in_HSE06_eV": 1.96}]}, "Si_Ge": {"stable_charges_in_HSE06": [0], "charge_transition_levels": []}}, "states": [{"method": "HSE06", "charge": 2, "stable_for_fermi_levels_eV": [0.0, 1.1], "net_spin_μB": 1, "structure": "One Ge lies between the sites, with 3 O at 1.70 to 1.93 Å and 1 N at 1.95 Å. One N lies between the sites, with 1 O at 1.30 Å, 1 Si at 1.86 Å and 1 Ge at 1.95 Å. One Si lies on a 4-fold site of Ge, with 3 O at 1.59 to 1.60 Å and 1 N at 1.86 Å. A 2-fold site of O is empty, 1.75 Å from the Ge, 1.08 Å from the N and 1.75 Å from the Si. A 4-fold site of Ge is empty, 1.17 Å from the Ge, 1.23 Å from the N and 3.05 Å from the Si. The two empty sites are 1.74 Å apart. Its largest moments, in μB, are 0.61 on N and 0.33 on O.", "energy_eV": {"HSE06": 3839.071}, "of_which_Kumagai_Oba_correction_eV": 0.96, "nearest_atoms": ["Ge -0.41 0.30 1.44", "N -0.32 -0.10 -0.46", "Si 1.19 -0.41 -1.51", "O -1.45 -0.55 -0.94", "O 2.36 -0.39 -0.44", "O 0.91 -1.87 -2.08", "O 1.22 0.73 -2.62", "O -1.51 1.60 1.38", "O -1.08 -1.14 2.09", "O 1.10 0.58 2.61"], "next_state_found": {"method": "HSE06", "higher_by_eV": {"HSE06": 1.49}, "net_spin_μB": 3, "structure": "One N lies 0.35 Å from a 2-fold site of O, with 1 Si at 1.83 Å and 1 Ge at 1.92 Å. One Si lies on a 4-fold site of Ge, with 3 O at 1.59 to 1.60 Å and 1 N at 1.83 Å. Those two atoms are 1.83 Å apart. Its largest moments, in μB, are 1.80 on N and 0.88 on O."}}, {"method": "HSE06", "charge": 1, "stable_for_fermi_levels_eV": [1.1, 1.58], "net_spin_μB": 2, "structure": "One N lies 0.35 Å from a 2-fold site of O, with 1 Si at 1.83 Å and 1 Ge at 1.92 Å. One Si lies on a 4-fold site of Ge, with 3 O at 1.59 Å and 1 N at 1.83 Å. Those two atoms are 1.83 Å apart. Its largest moments, in μB, are 1.79 on N.", "energy_eV": {"HSE06": 3840.174}, "of_which_Kumagai_Oba_correction_eV": 0.23, "nearest_atoms": ["N -0.57 0.26 0.67", "Si 0.57 -0.26 -0.67", "O 1.96 -0.43 0.08", "O 0.39 0.87 -1.77", "O -0.10 -1.64 -1.09", "Ge -2.30 0.18 1.50"], "next_state_found": {"method": "HSE06", "higher_by_eV": {"HSE06": 0.83}, "net_spin_μB": 0, "structure": "One Ge lies between the sites, with 3 O at 1.71 to 2.06 Å and 1 N at 1.83 Å. One N lies between the sites, with 1 O at 1.44 Å, 1 Si at 1.77 Å and 1 Ge at 1.83 Å. One Si lies 0.36 Å from a 4-fold site of Ge, with 3 O at 1.60 to 1.62 Å and 1 N at 1.77 Å. A 2-fold site of O is empty, 1.66 Å from the Ge, 1.09 Å from the N and 1.65 Å from the Si. A 4-fold site of Ge is empty, 1.04 Å from the Ge, 1.25 Å from the N and 2.94 Å from the Si. The two empty sites are 1.74 Å apart."}}, {"method": "HSE06", "charge": 0, "stable_for_fermi_levels_eV": [1.58, 3.63], "net_spin_μB": 1, "structure": "One N lies on a 2-fold site of O, with 1 Si at 1.73 Å and 1 Ge at 1.81 Å. One Si lies on a 4-fold site of Ge, with 3 O at 1.62 Å and 1 N at 1.73 Å. Those two atoms are 1.73 Å apart. Its largest moments, in μB, are 0.90 on N.", "energy_eV": {"HSE06": 3841.757}, "of_which_Kumagai_Oba_correction_eV": 0, "nearest_atoms": ["N -0.42 0.36 0.66", "Si 0.42 -0.36 -0.66", "O -0.17 -1.78 -1.18", "O 1.92 -0.61 -0.11", "O 0.31 0.67 -1.91", "Ge -2.11 0.06 1.24"]}, {"method": "HSE06", "charge": -1, "stable_for_fermi_levels_eV": [3.63, 5.47], "net_spin_μB": 0, "structure": "One N lies on a 2-fold site of O, with 1 Si at 1.64 Å and 1 Ge at 1.72 Å. One Si lies on a 4-fold site of Ge, with 1 N at 1.64 Å and 3 O at 1.66 Å. Those two atoms are 1.64 Å apart.", "energy_eV": {"HSE06": 3845.39}, "of_which_Kumagai_Oba_correction_eV": 0.323, "nearest_atoms": ["N -0.35 0.33 0.67", "Si 0.35 -0.33 -0.67", "O -0.20 -1.79 -1.23", "O 1.95 -0.57 -0.32", "O 0.29 0.59 -2.05", "Ge -1.99 0.08 1.13"]}], "search": {"charges_tried": [-3, -2, -1, 0, 1, 2, 3], "r2SCAN_relaxations_in_the_small_cell": 356, "r2SCAN_relaxations_in_the_main_cell": 29, "HSE06_relaxations": 13}, "host_crystal": {"lattice": "relaxed in r²SCAN", "primitive_cell_Å": ["4.9865 0.0000 0.0000", "-2.4932 4.3184 0.0000", "0.0000 0.0000 5.6772"], "atoms_Å": ["Ge 2.2495 0.0000 1.8924", "Ge -1.1247 1.9481 3.7848", "Ge 1.3685 2.3703 0.0000", "O -1.2737 3.0090 2.4028", "O 0.5242 1.7109 4.2952", "O 0.7495 3.9169 0.5104", "O 3.2427 0.4015 3.2744", "O 1.2196 1.3094 1.3820", "O 3.0174 2.6075 5.1668"], "static_permittivity_in_r2SCAN_xx_yy_zz": [5.9, 5.9, 6.0], "supercells": {"small": {"atoms": 72, "nearest_image_Å": 10.3}, "main": {"atoms": 126, "nearest_image_Å": 12.4, "matrix": [[0, 1, -2], [2, -1, 0], [-3, -2, 0]], "k_point": [0.23, 0.353, -0.208]}, "large": {"atoms": 270, "nearest_image_Å": 16}}}, "notes_on_the_results": {"notes_with_values_in_HSE06_unless_they_name_another_method": ["N_O–Si_Ge(+2) has more of the host's atoms off their sites than at -1, so its further carriers may be held by the rearranged host as much as by the defect.", "N_O–Si_Ge(+3) has a state in which atoms of the host have joined or left their sites, which isn't counted, whether the host or a guest holds the further holes. It would lie under the less positive charges for a Fermi level below 1.46 eV.", "N_O(+2) has more of the host's atoms off their sites than at -1, so its further carriers may be held by the rearranged host as much as by the defect.", "N_O(+2) has a state in which atoms of the host have joined or left their sites, which isn't counted, whether the host or a guest holds the further holes. It would lie under the less positive charges for a Fermi level below 1.73 eV. The state that is given lies 0.89 eV above it.", "N_O(+3) has a state in which atoms of the host have joined or left their sites, which isn't counted, whether the host or a guest holds the further holes. It would lie under the less positive charges for a Fermi level below 1.61 eV.", "In HSE06 the host traps a hole by itself, 0.03 eV from the band's edge, so a further one that a defect holds no more than 0.05 eV deeper isn't counted."]}, "run_times": ["search of many r²SCAN relaxations, four at a time, in the small cell, 9 runs (72 atoms): 634 to 2,077 s each on 16 vCPUs (AMD EPYC).", "r²SCAN relaxation, in the main cell, 34 runs: 32 to 180 s each on 8 vCPUs (AMD EPYC, Intel Xeon).", "HSE06 band edges, in the primitive cell (9 atoms): 16 s on 32 vCPUs (AMD EPYC).", "r²SCAN band edges, in the primitive cell, 2 runs (9 atoms): 5 to 15 s each on 32 vCPUs (AMD EPYC).", "HSE06 relaxation, in the main cell, 14 runs: 5 to 17 s each on one H100.", "r²SCAN relaxation, in the large cell, 5 runs: 4 to 11 s each on one H100.", "PBE0 relaxation, in the main cell, 5 runs: 5 to 8 s each on one H100.", "PBE0 band edges, in the primitive cell (9 atoms): 15 s on 32 vCPUs (AMD EPYC)."]}